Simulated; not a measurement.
{"formula": "ZnMnSnO4", "space_group": "P4_122", "property": "magnetocrystalline anisotropy and orbital moments", "method": {"name": "r²SCAN with spin–orbit coupling, by second variation with a local stand-in for r²SCAN's exchange–correlation kernel in the spins' response", "program": "dft", "known_error": "On insulators with first-row d³ or high-spin d⁵ ions in our tests, it missed the measured anisotropy by up to 0.35 meV per magnetic atom."}, "notes": ["The finest k-mesh has 256 points, with 186 empty bands and a smearing of 0.05 eV.", "The anisotropy is for 0 K, and includes the dipolar energy.", "An element's sites are numbered as they come in the structure.", "The remaining notes are on the crystal's structure and ground state.", "In our tests on oxides of divalent Mn or Ni, the gap in r²SCAN with a U was mostly too narrow, by up to 1.8 eV.", "r²SCAN+U can choose the wrong magnetic order, or give one to a crystal that really has none."], "caution": "Some of these results are doubtful; see the notes after them.", "values": {"anisotropy_constant_MJ_per_m3": -0.01, "anisotropy_energy_meV_per_magnetic_atom": -0.0054, "easy_plane_at_right_angles_to": "c", "direction_is_clear_of_the_known_error": false}, "structure": {"cell": {"a": 6.229, "c": 8.743}, "sites": [["Zn", "4a", 0, 0.2292, 0], ["Mn", "4c", 0.2506, 0.2506, 0.375], ["Sn", "4b", 0.5, 0.2383, 0], ["O", "8d", 0.0204, 0.2562, 0.7585], ["O", "8d", 0.259, 0.4763, 0.987]], "relaxed_in": "r²SCAN+U (U = 1.7 eV on Mn)", "starting_structure": "a calculated one from the Open Quantum Materials Database"}, "ground_state": {"method": "r²SCAN+U", "program": "dft", "energy_above_hull_meV_per_atom": 0, "magnetic_order": "antiferromagnetic"}, "notes_on_the_results": {"notes": ["In the calculated order, spins are opposed in all of the Mn–Mn pairs at 3.80 Å. The real crystal's pattern can be another.", "Spin–orbit coupling is added to the collinear state by second variation. In r²SCAN the spin moments within atomic spheres are Mn ±4.04, O1 ±0.04, O2 ±0.04 μB. This calculation leaves out the U, so its moments and gap differ from the ground state's. Without spin–orbit coupling, and on a rough k-mesh, the gap is about 1.3 eV.", "The spins come out lying in the plane at right angles to c. Along c they cost 0.0054 meV per magnetic atom more, so K = −0.0102 MJ/m³. K is less than semilocal functionals usually miss by in an insulator, so which direction is easier isn't settled.", "In meV per magnetic atom, the energy along a less that along c is made of −0.0057 from spin–orbit coupling in second variation and +0.0003 from the dipolar fields of every atom's moment, an anion's too (without a sample's shape). Half the change in each element's spin–orbit energy is Zn +0.0003, Mn −0.0039, Sn −0.0022, O +0.0000. That splits what two elements cause together equally between them, and would add up to the first part if second order were exact.", "Orbital moments within atomic spheres are all under 0.002 μB."]}, "run_times": {"this_property": ["r²SCAN single point with force-theorem magnetic anisotropy, 2 runs (28 atoms, 32 k-points, spin-polarised): 73 s and 3.4 min (256-point k-mesh for the non-self-consistent bands) on 16 vCPUs (AMD EPYC).", "pymatgen, Ewald sums of magnetic dipoles: 1 s on 4 vCPUs (AMD EPYC).", "Together these used 73 vCPU-minutes."]}}